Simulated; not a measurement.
{"material": "rutile TiO₂ with 6 Hf for Ti in 8 formula units, with its cations in a quasi-random order, stress-free", "wanted": "its permittivity, soft modes and gap, as a capacitor's dielectric", "series": ["rutile TiO₂ with 6 M for Ti in 8 formula units, with its cations in a quasi-random order, stress-free: M changes", "rutile TiO₂ with n times 1 Hf for Ti, with its cations in a quasi-random order, stress-free: the share changes"], "method": "Plane-wave PAW DFT in VASP 6.6.1 (a patched build, r10), at 0 K and without spin, in a neutral periodic cell, Ti₂Hf₆O₁₆. It has a cutoff of 600 eV, mostly the GW potentials, a correction for Pulay stress, and 16 k-points, moved a quarter of a step off Γ. Its cations' order is the one in that cell whose pair correlations are nearest to a random alloy's. The learned potential PET-MAD searched for distortions from 34 shaken starts, and PBEsol relaxed its lowest minimum. As the cell repeats, its remaining Ti atoms form endless rows of sites under 4.7 Å apart. Each functional relaxed the atoms and the lattice itself, and went on downhill wherever a vibration at Γ was unstable, alone or with a strain, whose stiffness was taken from the learned potential. So only distortions with this cell's period were tried. Force constants are by central differences: along all 69 directions in PBEsol, and along the soft and polar ones (10 in r²SCAN+rVV10 and 12 in the LDA) in the others, with PBEsol's between the rest. Optical permittivities and Born charges are by perturbation theory, which VASP doesn't have for meta-GGAs. So each permittivity that is labelled r²SCAN+rVV10 has that functional's structure and forces, but PBEsol's optical part and Born charges on that structure. For fields of 1 MV/cm, the atoms are relaxed at fixed strain under the field's forces on their zero-field Born charges, with the symmetry that the field leaves. Gaps are on a finer mesh through Γ. A hybrid's is for the r²SCAN+rVV10 structure, as PBEsol's gap there plus the hybrid's change from it on a coarse mesh. The dielectric-dependent hybrid is PBE0 with its share of exact exchange set to 1 over PBEsol's mean optical permittivity there.", "definitions": "Permittivities are relative and at fixed strain, for one domain with classical ions at 0 K, and have no part from moving walls, hopping defects or carriers. a, b and c are the conventional axes of the ideal rutile structure, as this cell deforms them. Where it shears them, values along a, b and c are along the three perpendicular directions that lie nearest to them. A mean is a third of the trace. A numerical range is for every force constant being 0.1 eV/Å² stiffer or softer, and a permittivity is given as over a value where a direction that carries a dipole is too flat to resolve. The permittivity between two fields is the change in electric displacement over the change in field, each applied to the relaxed cell. An axis's soft mode is the lowest transverse vibration that gives at least a tenth of the ions' permittivity along it, or else the one that gives most. Where several give about a tenth, a slight change in the forces can change which that is. A negative frequency is an imaginary one. A polar distortion is one that allows a polarisation which the ions on their ideal sites wouldn't, and may be only a dopant's off-centring. Shifts are from the nearest ideal sites, less the anions' mean shift. Their polarisation has no part from the electrons, and includes that of the atoms that move around a dopant or vacancy, which isn't ferroelectricity. Space groups hold within 0.012 Å, and coordinations are Hoppe's effective ones. A cell's framework is the bonds of the cations on Ti's sites, up to 1.3 times each one's mean length. The cell counts as its phase while it keeps most of the ideal framework's bonds, gains few others, and keeps roughly its shape, so it may be tilted, distorted, or rebuilt around a dopant.", "known_errors": ["Against measurements, where the first method is judged by marks that were set beforehand. In these checks alone, a cell with any polar distortion counts as having a 1/ε of 0, since none of the measured crystals is ferroelectric.", "1/ε of rutile, anatase, SnO₂ and GeO₂ at room temperature, in r²SCAN+rVV10, PBEsol and the LDA: 7 values are off by a mean 27%, 31% and 21%, or with signs −23%, −31% and −19% (mark 20%). That misses.", "1/ε of rutile, titanates and BaZrO₃ under 50 K, in r²SCAN+rVV10, PBEsol and the LDA: 6 values are off by a mean 32%, 49% and 31%, or with signs −27%, −49% and −2.7% (mark 20%). That misses.", "1/ε between undoped oxides or their axes, in r²SCAN+rVV10, PBEsol and the LDA: 20 changes are off by 23%, 24% and 26% of their mean size (mark 50%); the sign is right in 20, 20 and 20 of 20 (mark 80%). That passes. Scored again afterwards, with each polar cell's own permittivity: 20 changes are off by 24%, 26% and 26% of their mean size; the sign is right in 20, 19 and 20 of 20.", "1/ε with doping or alloying, in rutile, perovskites and MgO, where Al in rutile has only a sign, in r²SCAN+rVV10, PBEsol and the LDA: 7 changes are off by 132%, 122% and 136% of their mean size (mark 50%); the sign is right in 8, 5 and 7 of 10 (mark 80%). That misses. Scored again afterwards, with each polar cell's own permittivity: 7 changes are off by 62%, 72% and 63% of their mean size; the sign is right in 8, 6 and 7 of 10.", "SrTiO₃'s permittivity between ±1 MV/cm at room temperature, from a fit that is probably extrapolated, and which of two directions in rutile a field lowers more, in r²SCAN+rVV10, PBEsol and the LDA: 1 value is off by 39%, 54% and 17%, or with signs 39%, 54% and 17% (mark 30%); the sign is right in 1, 1 and 1 of 1 (mark 100%). That misses.", "Undoped oxides' soft modes at room temperature, in r²SCAN+rVV10, PBEsol and the LDA: 11 values are off by a mean 17%, 27% and 15%, or with signs −14%, −27% and −9% (mark 15%). That misses.", "Undoped oxides' lattice constants at room temperature, in r²SCAN+rVV10, PBEsol and the LDA: 12 values are off by a mean 0.2%, 0.3% and 1.2%, or with signs −0.2%, −0.3% and −1.2% (mark 0.5%). That passes.", "Undoped oxides' optical permittivity, which for the first method is PBEsol's on its structure, in r²SCAN+rVV10, PBEsol and the LDA: 7 values are off by a mean 15%, 16% and 15%, or with signs 15%, 16% and 15% (mark 10%). That misses.", "Undoped oxides' gaps, mostly optical ones, in HSE06, the dielectric-dependent hybrid, r²SCAN+rVV10, PBEsol and the LDA: 18 values are off by a mean 8%, 6%, 29%, 42% and 40%, or with signs −2.6%, 3.0%, −29%, −42% and −40% (mark 10%); 11 changes are off by 38%, 20%, 38%, 48% and 43% of their mean size (mark 50%); the sign is right in 10, 11, 10, 9 and 10 of 11 (mark 80%). That passes.", "Undoped rutile TiO₂ is much too soft here. Its permittivity in r²SCAN+rVV10 is about 270 along a and 440 along c, against a measured 90 and 167 at room temperature, and 115 and 251 at 4 K (Samara and Peercy). So it probably turns polar too readily with strain or dopants. In PBEsol even the stress-free crystal distorts, by its vibration at (½, ½, ¼), which the real one doesn't.", "A ferroelectric cell's permittivity is that of one frozen domain. So a dopant or strain that makes it more polar can lower it here, and yet raise it at room temperature, by bringing the Curie point nearer. No such permittivity has a check against measurements.", "A finer k-mesh moved a soft mode's force constant by up to 0.1 eV/Å² in rutile, anatase and SrTiO₃, which is about 3% of a permittivity of 100, and 30% of one of 1,000. Equivalent axes can differ by as much. Four cases were repeated whole on finer meshes, which moved their gaps by under 1%.", "In the first 63 repeats in Quantum ESPRESSO, with other potentials, PBEsol's 1/ε differed by a median 3%. Soft crystals differed more: KTaO₃'s permittivity was about 330 here and 2,500 there, and BaO's 109 and 75.", "A doped cell is one arrangement, and not an average over them. So the arrangement, and the cell's shape, can decide the sign of a change, and of a trend with the share.", "The learned potential slightly favours polar forms. Of the first 135 cells that were searched again from another seed, two ended lower, by 1 and 4 meV per formula unit. "], "doubts": ["Some of these results are doubtful; see the notes after them."], "static_permittivity_along_a_b_c": {"r²SCAN+rVV10": [36.1, 36.1, 36.5], "PBEsol": [37.4, 37.4, 39.4], "LDA": [40.4, 40.4, 37.6]}, "mean_static_permittivity": {"r²SCAN+rVV10": 36.2, "PBEsol": 38.1, "LDA": 39.5}, "principal_static_permittivities": {"r²SCAN+rVV10": [32.9, 36.5, 39.4], "PBEsol": [30.7, 39.4, 44.1], "LDA": [37.5, 39.7, 41.2]}, "optical_permittivity_along_a_b_c": {"PBEsol on the r²SCAN+rVV10 structure": [5.07, 5.07, 5.79], "PBEsol": [5.03, 5.03, 5.77], "LDA": [5.13, 5.13, 5.85]}, "along c (the most polarisable axis in PBEsol)": {"static_permittivity's_numerical_range": {"r²SCAN+rVV10": [36.1, 36.8], "PBEsol": [39.0, 39.8], "LDA": [37.2, 37.9]}, "permittivity_between_fields_of_±1_MV_per_cm": {"r²SCAN+rVV10": 36.4, "PBEsol": 39.4, "LDA": 37.5}, "polarisation_gained_in_each_field_uC_per_cm2": {"r²SCAN+rVV10": [3.13, 3.14], "PBEsol": [3.4, 3.4], "LDA": [3.23, 3.24]}, "energy_stored_in_each_field_J_per_cm3": {"r²SCAN+rVV10": [1.56, 1.57], "PBEsol": [1.69, 1.7], "LDA": [1.61, 1.62]}}, "soft_mode_along_a_b_c_per_cm": {"r²SCAN+rVV10": [200, 200, 261], "PBEsol": [163, 163, 251], "LDA": [166, 166, 260]}, "its_share_of_the_ions'_permittivity": {"r²SCAN+rVV10": [0.36, 0.36, 0.22], "PBEsol": [0.13, 0.13, 0.31], "LDA": [0.1, 0.1, 0.14]}, "the_cell's_lowest_and_highest_optical_vibration_per_cm": {"PBEsol": [57, 805]}, "gap_eV": {"r²SCAN+rVV10": 3.07, "PBEsol": 2.73, "LDA": 2.67, "HSE06": 4.33, "dielectric-dependent hybrid": 4.48}, "dielectric-dependent_hybrid's_share_of_exact_exchange": 0.188, "space_group": {"r²SCAN+rVV10": "Cm, with a polar distortion", "PBEsol": "Cm, with a polar distortion", "LDA": "Cm, with a polar distortion"}, "a_b_c_A": {"r²SCAN+rVV10": [4.773, 4.773, 3.15], "PBEsol": [4.783, 4.783, 3.144], "LDA": [4.742, 4.742, 3.125]}, "angles_deg": {"r²SCAN+rVV10": [90.0, 90.0, 89.7], "PBEsol": [90.0, 90.0, 89.6], "LDA": [90.0, 90.0, 89.7]}, "volume_per_formula_unit_A3": {"r²SCAN+rVV10": 35.88, "PBEsol": 35.96, "LDA": 35.13}, "mean_polar_shift_of_Ti_along_a_b_c_A": {"r²SCAN+rVV10": [0.09, 0.09, -0.008], "PBEsol": [0.104, 0.104, -0.007], "LDA": [0.078, 0.078, -0.004]}, "polarisation_of_the_ions'_shifts_by_formal_charges_uC_per_cm2": {"r²SCAN+rVV10": 6.8, "PBEsol": 7.7, "LDA": 5.9}, "what_explains_them_in_r²SCAN+rVV10": {"by_element": {"Ti": {"mean_bond_A": 1.966, "shortest_bond_A": 1.88, "coordination": 5.6, "largest_shift_A": 0.15, "mean_PBEsol_born_charge_along_a_b_c_e": [5.54, 5.54, 6.35]}, "Hf": {"mean_bond_A": 2.077, "shortest_bond_A": 2.049, "coordination": 6.0, "largest_shift_A": 0.08, "mean_PBEsol_born_charge_along_a_b_c_e": [5.45, 5.45, 6.55]}, "O": {"largest_shift_A": 0.12, "mean_PBEsol_born_charge_along_a_b_c_e": [-2.73, -2.73, -3.25]}}, "framework's_bonds": {"ideal": 48, "lost": 0, "new": 0}, "valence_edge": {"over_the_mean_potential_at_the_oxygen_cores_eV": 122.32, "elements'_shares": {"O": 0.99}}, "conduction_edge": {"over_the_mean_potential_at_the_oxygen_cores_eV": 125.39, "elements'_shares": {"Ti": 0.85, "O": 0.09, "Hf": 0.06}}}, "changes": {"from": "rutile TiO₂, stress-free", "1000 over the mean static permittivity": {"r²SCAN+rVV10": 24.5, "PBEsol": 24.2, "LDA": 21.2, "methods_agree_on_the_sign": "yes"}, "the permittivity between fields of ±1 MV/cm along the most polarisable axis": {"r²SCAN+rVV10": -267.6, "PBEsol": -375.6, "LDA": -234.5, "methods_agree_on_the_sign": "yes"}, "the gap, in eV": {"r²SCAN+rVV10": 0.86, "PBEsol": 0.86, "LDA": 0.83, "HSE06": 0.93, "dielectric-dependent hybrid": 1.48, "methods_agree_on_the_sign": "yes"}}, "r²SCAN+rVV10_structure": {"cell_A": [[4.786, 4.786, 0.0], [4.76, -4.76, 0.0], [-4.773, -0.013, -6.3]], "fractional_positions": {"Ti": "0.3890 0.8747 0.7493; 0.7711 0.7514 0.5028", "Hf": "0.1321 0.6294 0.2588; 0.8705 0.3736 0.7473; 0.2481 0.2514 0.5028; 0.6185 0.1225 0.2450; 0.9999 0.9951 0.9902; 0.5018 0.5030 0.0061", "O": "0.3753 0.1739 0.7538; 0.3753 0.5799 0.7538; 0.0544 0.7556 0.5111; 0.4495 0.7592 0.5184; 0.1209 0.3175 0.2457; 0.1209 0.9281 0.2457; 0.1941 0.5007 0.0014; 0.8662 0.0583 0.7330; 0.8662 0.6747 0.7330; 0.5493 0.2482 0.4963; 0.9423 0.2483 0.4966; 0.6317 0.4425 0.2665; 0.3018 0.9936 0.9873; 0.6844 0.9929 0.9858; 0.6317 0.8240 0.2665; 0.8051 0.5015 0.0029"}}, "notes_on_the_results": {"doubts": ["In r²SCAN+rVV10, PBEsol and the LDA the cell is polar, so its permittivity may be a frozen ferroelectric's, and far from that at room temperature."]}, "run_times": ["a search with the learned potential PET-MAD, 5 runs (24 atoms): 51 to 99 s each on 16 vCPUs (AMD EPYC, Intel Xeon).", "PBEsol relaxation in VASP, 10 runs (24 atoms): 83 to 394 s each on 16 vCPUs (AMD EPYC, Intel Xeon).", "PBEsol forces on displaced atoms in VASP, 10 runs (24 atoms): 759 to 1,757 s each on 16 vCPUs (AMD EPYC, Intel Xeon).", "r²SCAN+rVV10 relaxation in VASP, 5 runs (24 atoms): 330 to 942 s each on 16 vCPUs (AMD EPYC, Intel Xeon).", "PBEsol permittivity and Born charges by perturbation theory in VASP, 3 runs (24 atoms): 523 to 1,174 s each on 16 vCPUs (AMD EPYC).", "r²SCAN+rVV10 forces on displaced atoms in VASP, 7 runs (24 atoms): 835 to 1,189 s each on 16 vCPUs (AMD EPYC, Intel Xeon).", "r²SCAN+rVV10 relaxation under constant forces in VASP, 2 runs (24 atoms): 1,145 to 1,495 s each on 16 vCPUs (AMD EPYC).", "r²SCAN+rVV10 levels on a fine mesh in VASP (24 atoms): 606 s on 16 vCPUs (AMD EPYC).", "PBEsol relaxation under constant forces in VASP, 2 runs (24 atoms): 304 to 340 s each on 16 vCPUs (AMD EPYC).", "PBEsol levels on a fine mesh in VASP, 6 runs (24 atoms): 230 to 1,153 s each on 16 vCPUs (AMD EPYC, Intel Xeon).", "LDA relaxation in VASP, 5 runs (24 atoms): 115 to 577 s each on 16 vCPUs (AMD EPYC, Intel Xeon).", "LDA forces on displaced atoms in VASP, 6 runs (24 atoms): 132 to 583 s each on 16 vCPUs (AMD EPYC, Intel Xeon).", "LDA permittivity and Born charges by perturbation theory in VASP (24 atoms): 2,487 s on 16 vCPUs (AMD EPYC).", "LDA relaxation under constant forces in VASP, 2 runs (24 atoms): 317 to 338 s each on 16 vCPUs (AMD EPYC).", "LDA levels on a fine mesh in VASP (24 atoms): 274 s on 16 vCPUs (AMD EPYC).", "HSE06 single point in VASP, 5 runs (24 atoms): 632 to 1,684 s each on 32 vCPUs (AMD EPYC, Intel Xeon).", "dielectric-dependent hybrid single point in VASP (24 atoms): 903 s on 32 vCPUs (AMD EPYC)."]}